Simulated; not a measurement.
{"formula": "GaMo4S8", "space_group": "F-43m", "property": "the band gap in LAK, TASK, mTASK or HLE17, semilocal stand-ins for a hybrid", "method": {"name": "a meta-GGA made for gaps, starting from the crystal as relaxed in r²SCAN", "program": "VASP 6.6.1", "settings": {"functional": "LAK"}, "run_in": "LAK", "in_general": "Each meta-GGA is self-consistent on the ground state's structure and magnetic order, without spin–orbit coupling. Against measured gaps, our mean signed errors for s–p semiconductors and for insulators over 4.5 eV were: TASK +0.1 and −0.5 eV, mTASK +0.4 and +0.5, LAK −0.2 and −2.4, HLE17 −0.3 and −1.7, and r²SCAN −0.6 and −2.5. All were low for oxides with empty d shells, and TASK averaged −0.7 in oxides and fluorides. VASP gives the levels, and our own scripts find the band edges. Any check in GPAW calls Libxc through a wrapper of our own for LAK and HLE17, and makes some of its PAW files afresh."}, "values": {"band_gap_in_LAK_in_eV": 0.4, "excess_of_the_least_direct_gap_over_the_band_gap_in_LAK_in_eV": 0.03}, "structure": {"cell": {"a": 9.79}, "sites": [["Ga", "4a", 0, 0, 0], ["Mo", "16e", 0.3984, 0.3984, 0.3984], ["S", "16e", 0.135, 0.135, 0.135], ["S", "16e", 0.6331, 0.6331, 0.6331]], "relaxed_in": "r²SCAN", "starting_structure": "a measured one from the Crystallography Open Database"}, "notes_on_the_results": {"notes": ["Band gap in LAK, by VASP, on the structure and in the magnetic order that r²SCAN gave: 0.40 eV, indirect, from X to W. Both edges belong to the minority spin. The least direct gap within one spin is 0.43 eV, at W.", "Band gap in r²SCAN itself, by our DFT code in the ground state: 0.21 eV, indirect, from X to Γ.", "Moments within atomic spheres in LAK: Mo 0.18 μB (r²SCAN has 0.17)."]}, "run_times": {"this_calculation": ["VASP, LAK ground state and band-edge search, including its r²SCAN start (13 atoms, 72 k-points, spin-polarised): 14 min on 16 vCPUs (Intel Xeon)."]}}